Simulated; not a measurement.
{"material": "amorphous SiO₂/largely crystalline HfO₂ with an oxide layer of 50% Al and 50% Mg, at 3.6×10¹⁴ cations/cm²", "family": "thinner and thicker dipole layers between amorphous silica and largely crystalline hafnia", "design": {"dopant": "Mg", "codopant": "Al", "share": 50, "cations": 4}, "added_cations_1e14_per_cm2": {"Al": 1.81, "Mg": 1.81}, "method": "Learned potentials made this structure. NEP89 quenched the two films, and PET-MAD relaxed them, and then, with every mass set to 25 u, melted the middle of the stack at 5000 K, held it at 3200 K for 4.5 ps, cooled it to 1400 K in 9 ps and then to 100 K, and relaxed it. r²SCAN at 500 eV (PAW, Γ point, dipole correction) then relaxed it for up to 12 steps, towards 0.12 eV/Å. Atoms tagged 0 stayed where the potentials put them, and those tagged 2 moved as one body. The undoped stacks' and crystalline oxides' values were calculated beforehand in the DFT code, with the same PAW files. A threshold shift is the vacuum step of a blank, which is the same stack with a layer of HfO₂, less this stack's. The blank's layer has as many cations as this one. What HSE06 adds to the blank is taken from a blank with eight. No cell was tested for whether bonds still join the silica to the hafnia.", "check_against_measurements": "At this dose the method failed its check. With La, Al and Y, mean shifts from the blank were 0.165 V off, where predicting no shift gives 0.166, though the three came out in the measured order. From the stack with no layer, which wasn't the check's zero, they were 0.05 V off. The measured values were interpolated or scaled from other doses, and the other elements and quantities are unchecked at this one. Measured with Al alone, in other stacks: +40 mV for each 10¹⁴/cm² (Suarez-Segovia et al., IEEE Electron Device Letters), and +0.12 V for 0.56 nm of its oxide (Zheng et al., IEEE Transactions on Electron Devices, 2022). Measured with Mg alone, in other stacks: −0.2 V (Ritzenthaler et al., ICICDT 2015) and −0.5 V (Sato et al., VLSI Symposium 2008), both at unknown doses.", "limits": "There is no silicon channel, gate metal or fixed charge, and the layer was put at the interface by hand. The potentials have no explicit long-range electrostatics. PET-MAD's energies favour large dipoles more than r²SCAN's do, so it probably exaggerates differences between layers. The slab's free faces can set its gap. The melt's height is fixed by an assumed volume for each oxide, which the added thickness mostly repeats.", "note": "This is one small glass. Its step scatters from glass to glass by 0.6 to 1.2 V, depending on the layer, so only the mean of many is a prediction. A state's shares are as the DFT code divides it among the atoms, and another division would give other shares.", "zero_of_the_shifts": "The blank only adds HfO₂ to HfO₂, which should shift nothing, yet its vacuum step lies 0.21 ± 0.05 V from that of the stack with no layer, for an unknown cause. So the zero of these shifts is unsure by about that much, and those from the blank were mostly more negative than the measured ones. This layer's mean shift is negative from the blank and positive from the stack with no layer, so the calculation doesn't show which way it moves a threshold.", "threshold_shift_of_all_cells_V": {"mean": -0.054, "standard_error": 0.075, "cells": 126, "mean_from_the_stack_with_no_layer": 0.156}, "r2SCAN": {"vacuum_step_hafnia_less_silica_eV": -1.052, "slab_gap_eV": 4.196, "highest_filled_state_shares": {"Si": 0.0, "O": 0.96, "Hf": 0.04, "Mg": 0.0, "Al": 0.0}, "lowest_empty_state_shares": {"Si": 0.01, "O": 0.44, "Hf": 0.53, "Mg": 0.01, "Al": 0.01}, "threshold_shift_V": -0.286, "largest_force_left_eV_per_angstrom": 0.095, "dopants": {"Al": {"effective_coordination_number": 4.29, "oxygen_bond_angstrom": 1.811, "share_of_its_oxygens_on_Si": 0.56, "share_of_its_oxygens_on_Hf": 0.67}, "Mg": {"effective_coordination_number": 3.68, "oxygen_bond_angstrom": 2.019, "share_of_its_oxygens_on_Si": 0.78, "share_of_its_oxygens_on_Hf": 0.67}}, "Si_O_Si_bridges": 39, "oxygens_on_one_Si": 18, "O_O_bonds": 0}, "structure_from_the_learned_potentials": {"cell_angstrom": [10.5, 10.5, 28.0], "elements": "Si O O O O Si Si O O O Si O Si O O Si Si O Si Si O O O O O O O Si O O Si O O O O O O O Si O Si Si O O Si O Si O O O O Si O O O O Si O O O Si O O Si O O Si O O Si Si Si O O O O Hf O O Hf Hf O O O O O Hf O O O O O Hf O O O Hf O O O O O O Hf O O Hf Hf Hf O O O O O Hf O O Hf Hf Hf O O Hf O O Hf O O O O Hf Hf O O Hf O Hf O Hf Hf O Hf Hf O O O Mg O O Al Al O Mg", "tags": "111110100100100011010101010011010011110010011010100100100001111001011011112111211211121112121122212211112122121221111112222221212122112222122222111111111", "positions_angstrom": [[6.774, 2.168, 14.927], [5.591, 7.385, 11.864], [3.307, 8.783, 11.045], [7.229, 9.406, 12.607], [7.215, 5.163, 13.13], [1.683, 9.349, 6.21], [9.134, 6.803, 9.968], [3.358, 4.165, 8.806], [4.925, 0.256, 5.967], [8.146, 7.93, 10.65], [9.61, 0.079, 6.394], [5.833, 0.377, 8.434], [3.093, 10.432, 13.917], [0.012, 7.313, 9.086], [5.95, 8.423, 5.638], [5.747, 9.278, 8.704], [8.35, 2.242, 10.295], [1.389, 2.7, 12.374], [7.364, 8.308, 6.482], [0.591, 4.197, 17.744], [2.105, 6.207, 8.053], [0.286, 0.674, 18.938], [8.967, 1.576, 6.216], [9.526, 0.62, 12.994], [4.511, 8.769, 7.759], [5.847, 9.184, 10.274], [7.072, 8.589, 8.065], [4.584, 9.181, 6.165], [7.668, 0.947, 11.051], [2.095, 10.406, 12.62], [1.116, 0.447, 8.515], [2.665, 9.083, 14.837], [8.209, 4.13, 6.906], [3.106, 8.949, 5.487], [9.393, 3.7, 12.924], [3.265, 4.303, 12.4], [7.658, 3.593, 10.944], [4.66, 10.301, 13.605], [8.014, 2.541, 7.138], [8.266, 6.064, 8.807], [6.77, 8.419, 11.347], [0.682, 6.831, 7.681], [0.907, 7.991, 6.603], [0.781, 8.348, 11.787], [3.98, 7.376, 11.455], [1.533, 2.036, 8.5], [7.952, 0.419, 12.557], [8.243, 2.182, 8.71], [1.674, 4.741, 10.464], [2.145, 10.183, 7.522], [6.48, 2.259, 6.73], [1.808, 9.447, 11.292], [10.131, 0.107, 7.952], [10.202, 5.732, 7.026], [5.524, 3.173, 14.716], [7.892, 6.78, 6.313], [8.597, 5.654, 7.257], [3.987, 2.076, 7.54], [8.492, 9.428, 6.074], [9.213, 5.734, 11.223], [2.333, 3.463, 11.339], [3.752, 6.4, 10.183], [9.893, 2.196, 10.664], [5.31, 1.259, 7.171], [0.48, 10.253, 5.516], [3.161, 2.378, 10.403], [3.064, 2.584, 8.738], [1.347, 10.334, 10.009], [7.999, 3.167, 15.418], [2.675, 5.5, 9.373], [2.732, 5.396, 13.49], [8.295, 4.629, 12.028], [7.702, 9.087, 15.425], [9.601, 3.46, 17.831], [2.064, 9.336, 20.7], [3.696, 4.992, 14.751], [5.854, 9.223, 14.831], [8.91, 5.518, 15.958], [9.062, 9.336, 20.698], [10.488, 6.959, 16.263], [2.2, 1.29, 18.42], [3.814, 9.01, 22.512], [7.181, 5.348, 18.882], [3.786, 0.023, 18.786], [2.613, 1.205, 14.786], [2.059, 1.363, 20.498], [0.369, 0.192, 15.399], [1.678, 3.083, 17.953], [6.4, 1.044, 16.02], [5.563, 4.084, 20.698], [4.892, 9.716, 16.547], [9.064, 4.088, 20.701], [5.735, 5.369, 14.587], [6.553, 7.964, 17.855], [3.812, 1.317, 22.452], [0.312, 6.569, 22.463], [3.814, 10.449, 20.982], [5.474, 7.315, 14.711], [7.313, 6.568, 22.458], [2.064, 4.088, 20.697], [6.008, 5.279, 16.578], [3.785, 7.747, 18.388], [0.731, 5.448, 18.752], [5.46, 6.462, 18.4], [0.316, 3.758, 22.511], [3.999, 2.102, 17.285], [5.563, 7.863, 22.088], [0.312, 10.451, 20.983], [8.988, 1.483, 18.403], [7.312, 3.758, 22.513], [0.091, 8.549, 15.037], [0.312, 9.011, 22.511], [9.061, 1.364, 20.501], [3.726, 5.329, 18.861], [5.513, 1.033, 17.867], [1.186, 5.733, 13.898], [9.535, 7.845, 17.647], [8.06, 9.053, 17.328], [7.686, 4.349, 17.287], [9.062, 7.864, 22.089], [9.064, 6.615, 20.504], [3.814, 6.568, 22.46], [5.562, 2.612, 22.088], [5.56, 1.363, 20.502], [0.312, 1.318, 22.454], [3.091, 8.988, 16.964], [7.311, 9.009, 22.512], [1.664, 10.434, 16.96], [5.561, 6.611, 20.504], [7.118, 2.546, 18.062], [9.063, 2.612, 22.087], [2.062, 7.865, 22.092], [1.782, 7.308, 17.119], [7.465, 0.06, 18.698], [0.313, 5.203, 20.989], [5.564, 9.334, 20.696], [3.814, 5.201, 20.987], [7.314, 1.316, 22.459], [9.885, 3.971, 14.884], [7.314, 5.2, 20.986], [2.062, 6.615, 20.507], [2.063, 2.612, 22.084], [7.314, 10.45, 20.985], [3.813, 3.758, 22.512], [3.194, 6.857, 12.819], [0.085, 2.169, 15.05], [3.688, 2.778, 15.409], [0.761, 4.804, 16.25], [7.128, 1.333, 13.601], [2.377, 6.507, 18.674], [10.298, 2.123, 12.328], [9.387, 0.337, 16.741], [1.299, 7.821, 13.546]]}, "structure_after_r2SCAN": {"cell_angstrom": [10.5, 10.5, 28.0], "elements": "Si O O O O Si Si O O O Si O Si O O Si Si O Si Si O O O O O O O Si O O Si O O O O O O O Si O Si Si O O Si O Si O O O O Si O O O O Si O O O Si O O Si O O Si O O Si Si Si O O O O Hf O O Hf Hf O O O O O Hf O O O O O Hf O O O Hf O O O O O O Hf O O Hf Hf Hf O O O O O Hf O O Hf Hf Hf O O Hf O O Hf O O O O Hf Hf O O Hf O Hf O Hf Hf O Hf Hf O O O Mg O O Al Al O Mg", "tags": "111110100100100011010101010011010011110010011010100100100001111001011011112111211211121112121122212211112122121221111112222221212122112222122222111111111", "positions_angstrom": [[7.116, 2.106, 14.83], [5.707, 7.335, 11.774], [3.436, 8.784, 10.983], [7.387, 9.356, 12.553], [7.441, 5.131, 13.097], [1.683, 9.349, 6.21], [9.178, 6.768, 9.949], [3.358, 4.165, 8.806], [4.925, 0.256, 5.967], [8.237, 7.911, 10.627], [9.61, 0.079, 6.394], [5.833, 0.377, 8.434], [3.428, 10.383, 13.821], [0.012, 7.313, 9.086], [5.95, 8.423, 5.638], [5.747, 9.278, 8.704], [8.462, 2.195, 10.268], [1.524, 2.702, 12.391], [7.364, 8.308, 6.482], [1.117, 3.998, 17.582], [2.105, 6.207, 8.053], [0.841, 0.551, 18.837], [8.967, 1.576, 6.216], [9.712, 0.504, 12.778], [4.511, 8.769, 7.759], [5.923, 9.204, 10.272], [7.072, 8.589, 8.065], [4.584, 9.181, 6.165], [7.8, 0.851, 10.929], [2.295, 10.376, 12.614], [1.116, 0.447, 8.515], [2.939, 9.079, 14.76], [8.209, 4.13, 6.906], [3.106, 8.949, 5.487], [9.605, 3.632, 12.844], [3.451, 4.284, 12.354], [7.788, 3.522, 10.965], [4.964, 10.183, 13.466], [8.014, 2.541, 7.138], [8.266, 6.064, 8.807], [6.863, 8.398, 11.292], [0.682, 6.831, 7.681], [0.907, 7.991, 6.603], [0.933, 8.336, 11.716], [4.096, 7.367, 11.382], [1.533, 2.036, 8.5], [8.139, 0.356, 12.427], [8.243, 2.182, 8.71], [1.733, 4.745, 10.512], [2.145, 10.183, 7.522], [6.48, 2.259, 6.73], [1.944, 9.456, 11.255], [10.131, 0.107, 7.952], [10.202, 5.732, 7.026], [5.841, 3.107, 14.712], [7.892, 6.78, 6.313], [8.597, 5.654, 7.257], [3.987, 2.076, 7.54], [8.492, 9.428, 6.074], [9.34, 5.688, 11.171], [2.452, 3.468, 11.345], [3.8, 6.391, 10.13], [10.021, 2.172, 10.58], [5.31, 1.259, 7.171], [0.48, 10.253, 5.516], [3.218, 2.364, 10.385], [3.064, 2.584, 8.738], [1.426, 10.358, 10.008], [8.374, 3.065, 15.288], [2.675, 5.5, 9.373], [2.989, 5.376, 13.466], [8.488, 4.558, 11.999], [8.106, 8.943, 15.279], [10.122, 3.281, 17.694], [2.629, 9.177, 20.576], [3.988, 4.983, 14.692], [6.268, 9.143, 14.672], [9.416, 5.325, 15.862], [9.628, 9.177, 20.575], [10.997, 6.752, 16.117], [2.762, 1.136, 18.326], [4.38, 8.851, 22.389], [7.73, 5.211, 18.762], [4.335, -0.157, 18.675], [2.999, 1.151, 14.736], [2.625, 1.204, 20.375], [0.943, -0.0, 15.324], [2.218, 2.877, 17.673], [6.853, 0.924, 15.89], [6.128, 3.925, 20.575], [5.337, 9.598, 16.395], [9.629, 3.929, 20.578], [6.03, 5.301, 14.555], [7.055, 7.888, 17.773], [4.378, 1.158, 22.329], [0.877, 6.41, 22.339], [4.38, 10.29, 20.858], [5.77, 7.258, 14.65], [7.879, 6.409, 22.334], [2.63, 3.929, 20.573], [6.504, 5.192, 16.493], [4.302, 7.586, 18.267], [1.307, 5.226, 18.613], [6.017, 6.345, 18.291], [0.881, 3.599, 22.388], [4.55, 1.961, 17.253], [6.128, 7.704, 21.965], [0.878, 10.292, 20.859], [9.529, 1.304, 18.282], [7.877, 3.599, 22.39], [0.478, 8.421, 14.972], [0.878, 8.852, 22.388], [9.626, 1.205, 20.378], [4.291, 5.17, 18.735], [6.059, 0.862, 17.774], [1.43, 5.693, 13.877], [10.0, 7.605, 17.491], [8.596, 8.894, 17.154], [8.184, 4.188, 17.176], [9.628, 7.705, 21.965], [9.63, 6.456, 20.381], [4.38, 6.409, 22.337], [6.128, 2.453, 21.964], [6.126, 1.204, 20.378], [0.878, 1.159, 22.331], [3.592, 8.827, 16.866], [7.877, 8.85, 22.389], [2.193, 10.282, 16.914], [6.126, 6.452, 20.381], [7.65, 2.381, 17.949], [9.629, 2.454, 21.964], [2.628, 7.706, 21.968], [2.291, 7.117, 16.985], [8.012, -0.108, 18.572], [0.879, 5.044, 20.866], [6.13, 9.175, 20.572], [4.379, 5.042, 20.863], [7.879, 1.158, 22.335], [10.317, 3.779, 14.75], [7.879, 5.041, 20.863], [2.627, 6.456, 20.384], [2.629, 2.454, 21.96], [7.88, 10.292, 20.861], [4.378, 3.6, 22.388], [3.36, 6.849, 12.77], [0.407, 1.933, 14.867], [4.033, 2.701, 15.471], [1.258, 4.588, 16.085], [7.362, 1.332, 13.444], [2.927, 6.322, 18.534], [10.471, 2.024, 12.233], [9.928, 0.124, 16.665], [1.509, 7.741, 13.409]]}, "run_times": ["melt and quench of 2 cells with the learned potential PET-MAD, 64 runs (153 atoms): 1,910 to 5,342 s each on 4 vCPUs (AMD EPYC, Intel Xeon).", "r²SCAN relaxation, 128 runs (153 atoms): 105 to 599 s each on 16 vCPUs (AMD EPYC, Intel Xeon).", "HSE06 single point, 3 runs (153 atoms): 315 to 392 s each on 16 vCPUs (AMD EPYC)."]}